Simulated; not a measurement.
{"formula": "(NO)(IF5)(NO3)", "space_group": "P-1", "property": "electric field gradients and quadrupole couplings", "method": {"name": "r²SCAN+rVV10", "program": "dft", "known_error": "In our tests on 74 crystals, 83 quadrupole couplings of various elements lay typically 10% from the measured ones, and within 25% four times in five, though small ones can be far off."}, "notes": ["The gradients are for atoms at rest. Vzz is the tensor's principal value of largest size. A coupling is the size of eQVzz/h, for the isotope's tabulated quadrupole moment Q (Stone, IAEA, INDC(NDS)-0833, 2021). A site's number counts its element's sites in the structure's order.", "Spin–orbit coupling is left out, which can move the gradients at and beside I. In our tests it moved some heavy elements' by next to nothing, and Bi's in Bi₂Se₃ by over half."], "caution": "Some of these results are doubtful; see the notes after them.", "values": {"sites": {"N1": {"Vzz_1e21_V_per_m2": -12.6, "asymmetry": 0.06, "isotope": "14N", "quadrupole_coupling_size_MHz": 6.23, "highest_NQR_line_MHz": 4.76}, "N2": {"Vzz_1e21_V_per_m2": -0.53, "asymmetry": 0.76, "isotope": "14N", "quadrupole_coupling_size_MHz": 0.262, "highest_NQR_line_MHz": 0.247}, "I": {"Vzz_1e21_V_per_m2": -45.4, "asymmetry": 0.0, "Vzz_axis": "towards a neighbouring F", "isotope": "127I", "quadrupole_coupling_size_MHz": 755, "highest_NQR_line_MHz": 227}, "O1": {"Vzz_1e21_V_per_m2": -3.94, "asymmetry": 0.53, "isotope": "17O", "quadrupole_coupling_size_MHz": 2.44, "highest_NQR_line_MHz": 0.697}, "O2": {"Vzz_1e21_V_per_m2": 20.2, "asymmetry": 0.62, "isotope": "17O", "quadrupole_coupling_size_MHz": 12.5, "highest_NQR_line_MHz": 3.52}, "O3": {"Vzz_1e21_V_per_m2": 20.2, "asymmetry": 0.75, "isotope": "17O", "quadrupole_coupling_size_MHz": 12.5, "highest_NQR_line_MHz": 3.45}, "O4": {"Vzz_1e21_V_per_m2": 20.4, "asymmetry": 0.9, "isotope": "17O", "quadrupole_coupling_size_MHz": 12.6, "highest_NQR_line_MHz": 3.4}, "F1": {"Vzz_1e21_V_per_m2": 17.7, "asymmetry": 0.09}, "F2": {"Vzz_1e21_V_per_m2": 16.5, "asymmetry": 0.13}, "F3": {"Vzz_1e21_V_per_m2": 17.1, "asymmetry": 0.14}, "F4": {"Vzz_1e21_V_per_m2": 18.1, "asymmetry": 0.09}, "F5": {"Vzz_1e21_V_per_m2": 24.2, "asymmetry": 0.03}}}, "structure": {"cell": {"a": 4.683, "b": 7.639, "c": 9.521, "alpha": 110.79, "beta": 97.34, "gamma": 89.83}, "sites": [["N", "2i", 0.0857, 0.3718, 0.3195], ["N", "2i", 0.3919, 0.7167, 0.5196], ["I", "2i", 0.4617, 0.821, 0.2081], ["O", "2i", 0.0366, 0.3312, 0.1973], ["O", "2i", 0.1971, 0.6745, 0.4066], ["O", "2i", 0.3826, 0.6434, 0.6175], ["O", "2i", 0.4099, 0.1693, 0.4683], ["F", "2i", 0.1573, 0.6505, 0.088], ["F", "2i", 0.1712, 0.0386, 0.7276], ["F", "2i", 0.3085, 1.0028, 0.1264], ["F", "2i", 0.343, 0.3924, 0.7776], ["F", "2i", 0.3944, 0.2573, 0.9745]], "relaxed_in": "r²SCAN+rVV10", "starting_structure": "a calculated one from the Materials Project"}, "ground_state": {"method": "r²SCAN+rVV10", "program": "dft", "energy_above_hull_meV_per_atom": 27, "magnetic_order": "none"}, "notes_on_the_results": {"notes": ["By Löwdin's projections, I's p orbital along the axis of Vzz holds 0.96 electrons, and the two across it 0.70 each on average. These counts move charge from anions to cations, so they compare only between sites with like neighbours, and to about 0.03 electron. In our tests such counts followed large changes of a gradient, but not always those of about 10%.", "Where the asymmetry is near 1, Vzz's sign and axis say little.", "The remaining notes are on the crystal's structure and ground state.", "In our tests on crystals of molecules, so narrow a gap in r²SCAN+rVV10 was typically 25 to 40% narrower than HSE06's, which may itself be too narrow."]}, "run_times": {"this_property": ["r²SCAN+rVV10 single point with electric field gradients (24 atoms, 140 k-points): 22 s on 16 vCPUs (AMD EPYC).", "r²SCAN+rVV10 single point (24 atoms, 140 k-points): 26 s on 16 vCPUs (AMD EPYC).", "Together these used 13 vCPU-minutes."]}}